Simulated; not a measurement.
{"formula": "Ti6RuSn2", "space_group": "P-62m", "property": "Mössbauer parameters", "of": {"nucleus": "119Sn"}, "method": {"name": "r²SCAN", "program": "dft", "known_error": "In our tests its isomer shifts missed 27 measured ones by 0.12 mm/s on average, and its splittings were typically a quarter off, and too large for tin(II)."}, "notes": ["The parameters are for atoms at rest. Velocities are for the γ ray of 23.87 keV. The splitting has the sign of eQVzz, for the excited level's tabulated quadrupole moment Q of −132 mb (Stone, IAEA, INDC(NDS)-0833, 2021).", "The hyperfine field rests on the calculated magnetic order, leaves out its orbital and dipolar parts, and isn't given as a value. At Sb in Pd₂MnSb it was 15% too large (Phys. Rev. C 13, OSTI 7362589).", "The isomer shift is against CaSnO₃ or SnO₂, from the density at the nucleus by a straight line that is fitted to the measured shifts of 27 sites. How well it ranks similar crystals hasn't been tested.", "Spin–orbit coupling is left out, which can move the gradients at and beside Sn. In our tests it moved some heavy elements' by next to nothing, and Bi's in Bi₂Se₃ by over half.", "The gradients are those of the magnetic state, whose order, uneven filling of the orbitals or slight distortion can give a site a gradient or an asymmetry that the structure's symmetry forbids."], "caution": "The crystal's structure or ground state is in some doubt; see the notes after the results.", "values": {"sites": {"Sn": {"isomer_shift_mm_per_s": 1.72, "quadrupole_splitting_mm_per_s": -1.59, "Vzz_1e21_V_per_m2": 19.1, "asymmetry": 0.0, "Vzz_axis": "along c (towards a neighbouring Sn)", "contact_hyperfine_field_T": null}}}, "structure": {"cell": {"a": 7.652, "c": 3.172}, "sites": [["Ti", "3f", 0.3825, 0, 0], ["Ti", "3g", 0.7457, 0, 0.5], ["Ru", "1a", 0, 0, 0], ["Sn", "2d", "1/3", "2/3", 0.5]], "relaxed_in": "r²SCAN", "starting_structure": "a calculated one from the Alexandria database"}, "ground_state": {"method": "r²SCAN", "program": "dft", "energy_above_hull_meV_per_atom": 104, "magnetic_order": "antiferromagnetic"}, "notes_on_the_results": {"notes": ["At Sn the calculation gives a contact hyperfine field of size 3.2 T.", "By Löwdin's projections, Sn's valence shell holds 1.40 s and 3.30 p electrons, of which the p orbital along the axis of Vzz holds 0.92 electrons, and the two across it 1.19 each on average. These counts move charge from anions to cations, so they compare only between sites with like neighbours, and to about 0.03 electron. In our tests such counts followed large changes of a gradient, but not always those of about 10%. In a few test crystals an s electron was worth about +3.6 mm/s of shift, and a p electron −0.4.", "The remaining notes are on the crystal's structure and ground state.", "Only some starts reach its moments, and DFT often gives such a metal moments that the real one lacks, so this one's may not be real."]}, "run_times": {"this_property": ["r²SCAN single point with electric field gradients, 2 runs (18 atoms, spin-polarised): 4.7 min (600 k-points) and 5.8 min (300 k-points) on 16 vCPUs (Intel Xeon).", "r²SCAN single point (18 atoms, 512 k-points, spin-polarised): 2.4 min on 16 vCPUs (AMD EPYC).", "Together these used 3.4 vCPU-hours."]}}